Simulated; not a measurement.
{"formula": "BaSr2CaPt", "space_group": "P4/mmm", "property": "orbital make-up of the electronic states", "method": {"name": "r²SCAN, with Löwdin's projections of the states", "program": "our DFT code", "known_error": "In our tests on 61 crystals, our DFT code and VASP agreed within 0.05 eV on a centre and 1 point on a share nine times in ten, but another choice of orbitals often changes a share by 10 to 60% of itself, and typically moves a centre by 0.1 eV, or by 0.3 for an early metal's d and 0.7 for a metal's p."}, "notes": ["Our DFT code projects the states on free atoms' orbitals, made orthogonal by Löwdin's method, and our own script averages over energy, so counts and shares are approximate.", "A shell's centre is the mean energy of the middle 80% of its filled states, over all its element's atoms, and its marks are the means around their 10% and 90% points. Its count includes its share of the bonds, so a formally empty shell has one too.", "Energies are from the Fermi level, and states are counted down to −12 eV, or −17 for Ba 5p. A shell may have gaps between its marks, so its centre is a mean and needn't be a level. Weight in a distant band can pull a mark far out, and the centre too.", "Densities of states are of both spins, and are converged to about 5%, except beside narrow peaks and in dips. Those at the Fermi level are averaged over about 0.1 eV, so beside a steep edge they take in its tail.", "The rest of the states lies in shells that aren't named, such as most elements' outer s, or in no orbital, as between the atoms. Most metals' empty p shells aren't projected on, so their neighbours' counts and shares take in part of that weight.", "The empty d shells of Ba, Sr and Ca are projected on for the shares, and not for the counts.", "The d shells of Ba, Sr and Ca are wide enough to take in part of the neighbours' states, so their weight at the Fermi level can be too high.", "These states are calculated without spin–orbit coupling, which would split Ba 5p and Pt 5d."], "values": {"filled_shells": {"Ba 5p": {"electrons_per_atom": 6.0, "centre_eV": -14.04, "lower_mark_eV": -14.1, "upper_mark_eV": -14.0}, "Pt 5d": {"electrons_per_atom": 9.6, "centre_eV": -2.94, "lower_mark_eV": -3.1, "upper_mark_eV": -2.6}}, "states_at_the_fermi_level_per_eV_per_atom": 0.65, "mean_states_per_eV_per_atom_in_ranges_from_the_fermi_level": {"−1.5 to 0 eV": 0.56, "−0.3 to 0 eV": 0.75, "0 to 0.3 eV": 0.52, "0 to 1.5 eV": 1.37}, "shares_at_the_fermi_level_percent": {"Sr 4d": 32, "Ba 5d": 22, "Ca 3d": 19, "Pt 5d": 2, "the rest": 25}, "states_at_the_fermi_level_per_eV_per_atom_of_its_element": {"Ba 5d": 0.73, "Sr 4d": 0.52, "Ca 3d": 0.61, "Pt 5d": 0.054}}, "structure": {"cell": {"a": 6.045, "c": 6.191}, "sites": [["Ba", "1a", 0, 0, 0], ["Sr", "2e", 0, 0.5, 0.5], ["Ca", "1c", 0.5, 0.5, 0], ["Pt", "1b", 0, 0, 0.5]], "relaxed_in": "r²SCAN", "starting_structure": "a calculated one from the Alexandria database"}, "ground_state": {"method": "r²SCAN", "program": "our DFT code", "energy_above_hull_meV_per_atom": 67, "magnetic_order": "none"}, "notes_on_the_results": {"notes": ["Within 1.5 eV of the Fermi level the density of states, per eV and atom and averaged over about 0.1 eV, is highest (2.35) at +1.05 eV. Within 1.5 eV of the Fermi level it is lowest (0.098) at −1.30 eV."]}, "run_times": {"this_property": ["Our DFT code, r²SCAN single point with density of states, 2 runs (5 atoms, 6×6×6 k-mesh, 11×11×11 k-mesh for the density of states): 45 to 46 s each on 4 vCPUs (Intel Xeon).", "Of these, the runs added for the analysis of the shells (methods run: r²SCAN) used 3.0 vCPU-minutes.", "Of these, the runs added for the analysis of the Fermi level (methods run: r²SCAN) used 3.1 vCPU-minutes.", "A calculation may also rest on runs that weren't added for it."]}}